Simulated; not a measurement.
{"step": "Al(CH3CH(CH2)CH3)Cl2* → Al(CH3CH(CH2)CH3)Cl* + Cl*", "abbreviations": {"CH3CH(CH2)CH3": "isobutyl, C4H9"}, "face": "NiAl(110)", "about": "Part of a network of reactions for the thermal atomic layer deposition of NiAl on itself. The slab was cut from the crystal at rev-vdW-DF2's lattice (a = 2.881 Å), and is 6.2 Å thick, with its lowest 50% of atoms held and Al and Ni outermost. In rev-vdW-DF2 it had the lowest surface energy of 8 endings of 5 low-index faces that aren't polar, each in its smallest cell, at chemical potentials midway between those of the film's equilibria with its two neighbouring solids. In rev-vdW-DF2's tests of this slab with Cl, CO and an adatom, a finer k-mesh than the energies' moved an energy of adsorption by up to 0.02 eV (1.2%), a wider cell (where the site was the same) by 0.01 eV (1.1%), and more held layers by 0.04 eV (2.9%), where the percentages are of those energies' mean size.", "method": "Plane-wave PAW DFT in our DFT code. rev-vdW-DF2 made the structures and vibrations, from starts that learned potentials proposed, and r²SCAN+rVV10, optB88-vdW and RPBE are single points on those structures. optB88-vdW is close kin to rev-vdW-DF2, so their agreement shows little, and RPBE has no dispersion, so it binds large fragments too weakly. A star marks what is adsorbed. Each fragment is alone in its cell on a clean face, where a film that grows is crowded and rough. Energies are electronic, with no zero-point energy unless they say so. The slab is Al32Ni32, with its lowest 32 atoms held, in a cell of 0.94 nm² by 25 Å, with a dipole correction. Its k-mesh is 2×2 shifted for structures and 3×3 for energies, which are extrapolated from a Gaussian smearing of 0.2 eV. Each energy had a search for lower electronic states. rev-vdW-DF2's also tested for a magnet, and the other methods have spin only where it found one. Wavenumbers are with the slab held still, so by the reduced mass the stretch of a bond to one of its atoms is too low, by up to about half where that atom is much the lighter. Reactants and products are each at their lowest found, and apart, from runs that aren't among those timed here. Free molecules and solids were relaxed in rev-vdW-DF2 too, in cells and meshes of their own, and each method has one cutoff for them and the slab. Atoms count as bonded within 1.22 times the sum of their covalent radii plus 0.1 Å, and hollows of different stacking aren't told apart.", "search": "The learned potential PET-MAD began 18 scans and 40 guesses with the bonds half made, and refined the lowest, which it also tried at 24 other places. Another learned potential climbed from 32 copies of the lowest tops. DFT tried 4 of the lowest paths, and a lower one may exist. Moves between sites and conformers are taken to be faster than the step. One calculator jumped between all these structures, which is the likely cause of any warning on its trajectory's energy.", "known_errors": ["Against 15 barriers of small molecules on Ru, Rh, Ir and NiAl, derived from measurements (three are those of functionals that match molecular beams, one of them RPBE), the mean absolute error was 0.41 eV (46% of the mean size) in rev-vdW-DF2, 0.50 (55%) in r²SCAN+rVV10, 0.35 (39%) in optB88-vdW and 0.16 (18%) in RPBE. On average rev-vdW-DF2 put the 7 from the gas 0.56 eV (77%) too low, the 5 splittings on the surface 0.29 eV (31%) too low and the 3 recombinations 0.28 eV (22%) too high. In rev-vdW-DF2, 29 differences between them of over 0.2 eV (0.87 on average) were 58% off, and 86% had the right sign. So rev-vdW-DF2 missed our pass mark (0.2 eV and 25%, with differences under 50% off and 85% right in sign). RPBE met it. Trends between faces are barely tested. No measured case had a halogen, a precursor or a large ligand, or was on Mo or a silicide.", "In all 26 whole reactions that were checked against tabulated enthalpies (of metal halides, carbonyls and RuO₄), all four methods put the way from the gaseous precursor to the film too far uphill, by a mean 1.6 to 1.9 eV a molecule (47% to 57% of the mean size). Their spread doesn't show this error, and how it's shared among the steps is unknown.", "A random 162 steps were searched again on PET-MAD alone, about three times as hard and from another seed. In rev-vdW-DF2 its top was over 0.1 eV lower (about 14% of a typical barrier) in 24, and that much higher in 11. Only 10 of the lower ones were converged saddles that lead to the products, and those were at most 0.5 eV lower.", "As a test of the program alone, VASP made r²SCAN+rVV10 single points on the same structures for 1099 steps of smaller fragments without spin. Its barriers differed from our DFT code's by a mean 0.004 eV (0.6% of their mean size), and by at most 0.03."], "outcome": "The top is a saddle that was converged on DFT's forces, with a negative curvature along its mode. DFT relaxations from its two sides gave the structures before and after it. Those could stop at 0.05 eV/Å, so either may be a shelf and no true minimum.", "top_above_the_reactants_eV": {"rev-vdW-DF2": 0.43, "r²SCAN+rVV10": 0.4, "optB88-vdW": 0.49, "RPBE": 0.4, "range": "0.09 eV, 21% of their mean size (0.09 eV without RPBE)"}, "top_above_the_free_molecule_eV": {"rev-vdW-DF2": -1.34, "r²SCAN+rVV10": -1.51, "optB88-vdW": -1.37, "RPBE": -0.03, "range": "1.48 eV, 139% of their mean size (0.17 eV without RPBE)", "signs": "too near zero to tell"}, "reaction_energy_eV": {"rev-vdW-DF2": 0.36, "r²SCAN+rVV10": 0.26, "optB88-vdW": 0.44, "RPBE": 0.3, "range": "0.18 eV, 53% of their mean size (0.18 eV without RPBE)", "signs": "agree"}, "rates": {"about": "By transition-state theory, at kT/h over the highest in free energy of the top and the two sides, with no tunnelling, diffusion or count of equivalent paths. Where two fragments meet, a constant is per site, and is to be multiplied by both coverages. The adsorbate's atoms vibrate harmonically on a rigid slab, with imaginary modes and those under 50 cm⁻¹ raised to that, which understates the entropy of what is loosely bound.", "°C": [200, 300, 400], "forward": {"rev-vdW-DF2_zero_point_change_to_the_top_eV": 0.0, "rev-vdW-DF2_prefactor_over_the_top_at_300_°C_per_s": "8.9e+12", "log10_rate_constant_per_s": {"rev-vdW-DF2": [8.3, 9.1, 9.7], "r²SCAN+rVV10": [8.6, 9.4, 9.9], "optB88-vdW": [7.6, 8.6, 9.3], "RPBE": [8.6, 9.4, 10.0], "range": [1.0, 0.8, 0.7], "range_without_RPBE": [1.0, 0.8, 0.6]}}, "backward": {"rev-vdW-DF2_zero_point_change_to_the_top_eV": 0.0, "rev-vdW-DF2_prefactor_over_the_top_at_300_°C_per_s": "2.0e+12", "log10_rate_constant_per_s": {"rev-vdW-DF2": [11.5, 11.7, 11.8], "r²SCAN+rVV10": [10.8, 11.0, 11.2], "optB88-vdW": [11.8, 11.9, 11.9], "RPBE": [11.2, 11.4, 11.5], "range": [1.0, 0.9, 0.7], "range_without_RPBE": [1.0, 0.9, 0.7]}}, "from_the_gas": {"about": "Of an ideal gas that is trapped at every collision, and then either leaves or takes this step, on 15 sites a nm².", "collisions_per_site_and_s_at_10_Pa": [6500.0, 5900.0, 5400.0], "log10_chance_per_collision": {"rev-vdW-DF2": [0.0, 0.0, 0.0], "r²SCAN+rVV10": [0.0, 0.0, 0.0], "optB88-vdW": [0.0, 0.0, 0.0], "RPBE": [-5.4, -5.3, -5.1], "range": [5.4, 5.3, 5.1], "range_without_RPBE": [0.0, 0.0, 0.0]}}}, "in_rev-vdW-DF2": {"apart": {"Al(CH3CH(CH2)CH3)Cl2*": "Al to 2 Al and 1 Ni; Cl to 1 Al (×2)", "Al(CH3CH(CH2)CH3)Cl*": "Al to 2 Al and 2 Ni; Cl to 1 Al", "Cl*": "Cl to 1 Al and 2 Ni"}, "along_the_path": {"before": {"eV_against_the_top_on_the_structures_mesh": -0.19, "parting_Al1–Cl15_Å": 2.29, "bonded": "Al to 2 Al and 2 Ni; Cl to 1 Ni; Cl to 1 Al"}, "top": {"eV_against_the_top_on_the_structures_mesh": 0.0, "parting_Al1–Cl15_Å": 2.69, "bonded": "Al to 2 Al and 2 Ni; Cl to 1 Al and 1 Ni; Cl to 1 Al"}, "after": {"eV_against_the_top_on_the_structures_mesh": -0.04, "parting_Al1–Cl15_Å": 3.51, "bonded": "Al to 2 Al and 2 Ni; Cl to 1 Al and 2 Ni; Cl to 1 Al"}}, "at_the_top": {"bonds_to_the_slab_Å": {"Al1–Ni(s)": [2.47, 2.54], "Al1–Al(s)": [2.87, 2.98], "Cl15–Al(s)": [2.46], "Cl15–Ni(s)": [2.52], "Cl16–Al(s)": [2.6]}, "own_bonds_Å": {"Al1–C2": 1.97, "C2–C5": 1.54, "C5–C7": 1.53, "C5–C11": 1.53, "Al1–Cl15": 2.69, "Al1–Cl16": 2.25}, "bader_charge_e": -0.35, "bader_charges_e": {"Al1": 1.92, "C2": -0.68, "C5": 0.08, "C7": 0.01, "C11": 0.03, "Cl15": -0.73, "Cl16": -0.83}, "work_function_eV": {"clean": 4.89, "with_it": 4.8}, "d_band_centre_of_the_bonded_atoms_when_clean_eV": -1.53, "largest_move_of_a_slab_atom_Å": 0.18, "wavenumbers_cm-1": "27i 27 45 58 62 68 75 110 122 134 167 194 213 239 266 331 364 383 418 634 653 800 896 931 939 987 1044 1140 1155 1179 1296 1302 1347 1364 1382 1428 1438 1448 1451 2806 2896 2910 2928 2940 2970 2989 2994 2998", "structure_Å": "Al1 0.00 0.00 1.99; C2 -1.03 0.81 3.47; H3 -0.68 0.36 4.42; H4 -2.08 0.50 3.33; C5 -0.94 2.35 3.56; H6 -1.22 2.77 2.57; C7 0.48 2.81 3.88; H8 1.20 2.48 3.11; H9 0.82 2.39 4.85; H10 0.54 3.91 3.95; C11 -1.95 2.91 4.57; H12 -2.97 2.61 4.31; H13 -1.91 4.01 4.60; H14 -1.73 2.53 5.59; Cl15 -1.00 -2.50 2.04; Cl16 1.93 -0.99 2.61; Al(s) 1.66 -1.29 0.04; Al(s) -1.85 1.13 -0.05; Ni(s) -0.88 -1.15 -0.09; Ni(s) 0.66 1.05 -0.14; Al(s) -0.12 -3.65 0.05"}}, "notes": ["No barrier was sought between the gas and its adsorbed state."], "run_times": ["a search for a fragment's poses with the learned potential PET-MAD (80 atoms): 1,308 s on 16 vCPUs (Intel Xeon).", "a search for a step's saddles with the learned potential PET-MAD (80 atoms): 1,089 s on 16 vCPUs (Intel Xeon).", "rev-vdW-DF2 search for a saddle and its ends in our DFT code, with the learned potential PET-MAD choosing the steps (80 atoms): 561 s on 16 vCPUs (AMD EPYC).", "rev-vdW-DF2 relaxation of a slab in our DFT code (64 atoms): 23 s on 16 vCPUs (AMD EPYC).", "rev-vdW-DF2 single point on a slab in our DFT code, with a search for lower electronic states, 3 runs (64 to 80 atoms): 12 to 601 s each on 16 vCPUs (AMD EPYC, Intel Xeon).", "r²SCAN+rVV10 single point on a slab in our DFT code, with a search for lower electronic states, 2 runs (64 to 80 atoms): 68 to 120 s each on 16 vCPUs (AMD EPYC).", "optB88-vdW single point on a slab in our DFT code, with a search for lower electronic states, 2 runs (64 to 80 atoms): 25 to 61 s each on 16 vCPUs (AMD EPYC, Intel Xeon).", "RPBE single point on a slab in our DFT code, with a search for lower electronic states, 2 runs (64 to 80 atoms): 17 to 30 s each on 16 vCPUs (AMD EPYC).", "searches for saddles and their ends with a learned potential, and not DFT (80 atoms): 22 s on one shared H100.", "rev-vdW-DF2 force constants of an adsorbate by finite differences in our DFT code, 3 runs (80 atoms): 527 to 2,013 s each on 16 vCPUs (Intel Xeon)."]}